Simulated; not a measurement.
{"formula": "Ca2SnP", "space_group": "Cmcm", "property": "orbital make-up of the electronic states", "method": {"name": "r²SCAN+rVV10, with Löwdin's projections of the states", "program": "our DFT code", "known_error": "In our tests on 61 crystals, our DFT code and VASP agreed within 0.05 eV on a centre and 1 point on a share nine times in ten, but another choice of orbitals often changes a share by 10 to 60% of itself, and typically moves a centre by 0.1 eV, or by 0.3 for an early metal's d and 0.7 for a metal's p."}, "notes": ["Our DFT code projects the states on free atoms' orbitals, made orthogonal by Löwdin's method, and our own script averages over energy, so counts and shares are approximate.", "A shell's centre is the mean energy of the middle 80% of its filled states, over all its element's atoms, and its marks are the means around their 10% and 90% points. Its count includes its share of the bonds, so a formally empty shell has one too.", "Energies are from the Fermi level, and states are counted down to −17 eV. A shell may have gaps between its marks, so its centre is a mean and needn't be a level. Weight in a distant band can pull a mark far out, and the centre too.", "Densities of states are of both spins, and are converged to about 5%, except beside narrow peaks and in dips. Those at the Fermi level are averaged over about 0.1 eV, so beside a steep edge they take in its tail.", "The rest of the states lies in shells that aren't named, such as most elements' outer s, or in no orbital, as between the atoms. Most metals' empty p shells aren't projected on, so their neighbours' counts and shares take in part of that weight.", "The empty d shell of Ca is projected on for the shares, and not for the counts.", "The d shell of Ca is wide enough to take in part of the neighbours' states, so its weight at the Fermi level can be too high.", "These states are calculated without spin–orbit coupling, which would split Sn 5p."], "structure": {"cell": {"a": 4.093, "b": 20.269, "c": 5.408}, "sites": [["Ca", "4c", 0, 0.0933, 0.25], ["Ca", "4c", 0, 0.2856, 0.25], ["Sn", "4c", 0, 0.4558, 0.25], ["P", "4c", 0, 0.6866, 0.25]], "relaxed_in": "r²SCAN+rVV10", "starting_structure": "a calculated one from the Open Quantum Materials Database"}, "values": {"filled_shells": {"Sn 5s": {"electrons_per_atom": 1.7, "centre_eV": -6.87, "lower_mark_eV": -8.3, "upper_mark_eV": -3.5}, "Sn 5p": {"electrons_per_atom": 3.0, "centre_eV": -1.74, "lower_mark_eV": null, "upper_mark_eV": -0.4}, "P 3p": {"electrons_per_atom": 4.9, "centre_eV": -1.46, "lower_mark_eV": -2.6, "upper_mark_eV": -0.6}}, "states_at_the_fermi_level_per_eV_per_atom": 0.23, "mean_states_per_eV_per_atom_in_ranges_from_the_fermi_level": {"−1.5 to 0 eV": 0.78, "−0.3 to 0 eV": 0.29, "0 to 0.3 eV": 0.22, "0 to 1.5 eV": 0.22}, "shares_at_the_fermi_level_percent": {"Sn 5p": 54, "P 3p": 20, "Ca 3d": 17, "Sn 5s": 5, "the rest": 5}, "states_at_the_fermi_level_per_eV_per_atom_of_its_element": {"Ca 3d": 0.078, "Sn 5s": 0.043, "Sn 5p": 0.48, "P 3p": 0.18}}, "ground_state": {"method": "r²SCAN+rVV10", "program": "our DFT code", "energy_above_hull_meV_per_atom": 110, "magnetic_order": "none"}, "notes_on_the_results": {"notes": ["Part of Sn 5p lies far down, among the s bands, which pull its lower mark down to −4.4 eV, so that isn't given as a value.", "Within 1.5 eV of the Fermi level the density of states, per eV and atom and averaged over about 0.1 eV, is highest (1.18) at −0.65 eV. It stays above half of that from −1.68 to −0.43 eV, which reaches beyond those 1.5 eV. Within 1.5 eV of the Fermi level it is lowest (0.17) at +1.30 eV."]}, "run_times": {"this_property": ["Our DFT code, r²SCAN+rVV10 single point with density of states, 2 runs (8 atoms, 567 k-points, 3,072-point k-mesh for the density of states): 23 to 33 s each on 16 vCPUs (AMD EPYC).", "Of these, the runs added for the analysis of the shells (methods run: r²SCAN+rVV10) used 6.1 vCPU-minutes.", "Of these, the runs added for the analysis of the Fermi level (methods run: r²SCAN+rVV10) used 8.8 vCPU-minutes.", "A calculation may also rest on runs that weren't added for it."]}}